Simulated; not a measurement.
{"formula": "C28H24N6NiO4S4", "space_group": "P-1", "property": "band gap", "method": {"name": "HSE06, without phonons or spin–orbit coupling, but for the values that name the coupling", "program": "dft", "known_error": ""}, "notes": ["If this gap lies between the filled and the empty d levels of Ni, HSE06 may overstate it, since in pyrite it sets such levels over 1 eV farther apart than GW does (Zhang and Jiang, 2021, Front. Chem. 9, 747972).", "Coordinates of k are in the reciprocal axes of the conventional cell."], "values": {"band_gap_eV": 1.74, "gap_type": "indirect", "valence_top_at": "zone-boundary point k = (0, 0.5, 0)", "conduction_bottom_at": "zone-boundary point k = (0.5, 0, 0.5)", "least_direct_gap_eV": 1.81, "least_direct_gap_at": "zone-boundary point k = (0, 0.5, 0.5)", "band_gap_with_spin_orbit_eV": 1.74}, "structure": {"cell": {"a": 8.477, "b": 9.085, "c": 9.691, "alpha": 81.33, "beta": 76.86, "gamma": 84.75}, "sites": [["N", "2i", 0.0267, 0.5415, 0.6739], ["N", "2i", 0.2758, 0.0872, 0.6482], ["N", "2i", 0.3189, 0.4389, 0.9712], ["H", "2i", 0.0464, 0.0693, 0.6062], ["H", "2i", 0.1159, 0.2535, 0.5778], ["H", "2i", 0.2091, 0.6933, 0.2504], ["H", "2i", 0.1259, 0.5772, 0.3698], ["H", "2i", 0.1978, 0.1267, 0.4531], ["H", "2i", 0.2068, 0.7763, 0.4393], ["H", "2i", 0.2395, 0.29, 0.7229], ["H", "2i", 0.3624, 0.2597, 0.1875], ["H", "2i", 0.3825, 0.6174, 0.5159], ["H", "2i", 0.4025, 1.0148, 0.1237], ["H", "2i", 0.4176, 0.4475, 0.3293], ["H", "2i", 0.4447, 0.2369, 0.871], ["Ni", "1a", 0, 0, 0], ["C", "2i", 0.0341, 0.6189, 0.757], ["C", "2i", 0.0455, 0.7173, 0.8528], ["C", "2i", 0.1498, 0.6865, 0.9448], ["C", "2i", 0.15, 0.1374, 0.565], ["C", "2i", 0.2428, 0.5509, 0.9575], ["C", "2i", 0.3089, 0.1839, 0.7272], ["C", "2i", 0.323, 0.8366, 0.5682], ["C", "2i", 0.3544, 0.9462, 0.6479], ["C", "2i", 0.4091, 0.6988, 0.5771], ["C", "2i", 0.4252, 0.1525, 0.81], ["C", "2i", 0.4469, 0.2339, 0.2577], ["C", "2i", 0.4785, 0.3372, 0.336], ["C", "2i", 0.4725, 0.9084, 0.7341], ["C", "2i", 0.4937, 0.9847, 0.187], ["O", "2i", 0.2138, 0.6451, 0.3468], ["O", "2i", 0.2113, 0.8652, 0.4887], ["S", "2i", 0.0715, 0.1165, 0.1521], ["S", "2i", 0.1694, 0.8205, 0.0486]], "relaxed_in": "r²SCAN+rVV10", "starting_structure": "a measured one from the Crystallography Open Database"}, "ground_state": {"method": "r²SCAN+rVV10", "program": "dft", "energy_above_hull_meV_per_atom": 255, "band_gap_eV": 0.89, "magnetic_order": "none"}, "notes_on_the_results": {"notes": ["Spin–orbit coupling doesn't change the gap in r²SCAN on this structure, and so is taken not to change HSE06's.", "The remaining notes are on the crystal's structure and ground state.", "Its volume ends 6% smaller than in the measured structure from which it began. The calculation leaves out thermal and zero-point expansion."]}, "run_times": {"this_property": ["HSE06 single point with band energies (67 atoms, 12 k-points, bands at 6 k-points): 46 s on 32 vCPUs (AMD EPYC).", "r²SCAN single point, 2 runs (67 atoms): 9 s (18 k-points) and 53 s (60 k-points) on 16 vCPUs.", "r²SCAN single point with band energies, 2 runs (67 atoms, 36 k-points): 43 s (bands at 140 k-points) and 56 s (bands at 52 k-points) on 16 vCPUs.", "r²SCAN+SOC single point with band energies (67 atoms, 24 k-points, with a search for the band edges over many further k-points): 76 s on 16 vCPUs (Intel Xeon).", "Together these used 88 vCPU-minutes.", "Of these, the runs added for a study of the band edges with spin–orbit coupling (methods run: r²SCAN, r²SCAN+SOC) used 63 vCPU-minutes.", "A calculation may also rest on runs that weren't added for it."]}}